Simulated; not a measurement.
{"formula": "Bi5Nb3O15", "space_group": "Pnc2", "property": "pair of antisites", "of": {"defect": "Bi and Nb on each other's sites", "charge": 0}, "method": {"name": "r²SCAN+rVV10 supercell, relaxed in a fixed cell", "program": "dft", "known_error": "It wasn't checked against measurement; in our tests larger cells changed it by up to 0.52 eV, and may change it by more where the two atoms aren't neighbours or leave their sites."}, "notes": ["Only the neutral defect was calculated, though in a crystal with a gap a charged one may cost less.", "An element's sites are numbered in the order in which the structure lists them.", "The values leave out spin–orbit coupling.", "The remaining notes are on the crystal's structure and ground state.", "The gap in r²SCAN+rVV10 is typically 20 to 30% too narrow, by our tests."], "structure": {"cell": {"a": 21.428, "b": 5.459, "c": 5.53}, "sites": [["Bi", "2a", 0, 0, 0], ["Bi", "4c", 0.257, 0.0097, 0.0581], ["Bi", "4c", 0.3765, 0.5206, 0.0155], ["Nb", "2b", 0.5, 0, 0.0751], ["Nb", "4c", 0.1093, 0.0004, 0.5808], ["O", "2a", 0, 0, 0.6177], ["O", "4c", 0.0904, 0.771, 0.8681], ["O", "4c", 0.0885, 0.2445, 0.853], ["O", "4c", 0.1919, 0.0082, 0.5864], ["O", "4c", 0.3063, 0.7496, 0.3251], ["O", "4c", 0.3084, 0.2444, 0.3134], ["O", "4c", 0.4117, 0.5922, 0.6356], ["O", "4c", 0.4804, 0.2458, 0.3635]], "relaxed_in": "r²SCAN+rVV10", "starting_structure": "a calculated one from the Materials Project"}, "values": {"energy_to_exchange_two_nearby_atoms_eV": null}, "ground_state": {"method": "r²SCAN+rVV10", "program": "dft", "energy_above_hull_meV_per_atom": 14, "magnetic_order": "none"}, "notes_on_the_results": {"notes": ["Its energy isn't settled. The crystal itself has a lower form, into which the defect lets it relax. With both atoms back on their own sites, the supercell of 184 atoms relaxes to 11 meV per atom under the crystal, or 2.05 eV in all. There O has moved furthest, by 0.41 Å, and to within 0.1 Å the space group is Pc. In a supercell of 184 atoms that repeats every 11.1 Å, the calculation gave 0.23 eV for the exchange of Bi2–Nb2 (4.15 Å). The swap is set against the supercell relaxed without it, which lies 2.05 eV under the undistorted crystal. A lone swap's energy in this crystal may be very different, so nothing here counts as a value. A learned potential (PET-OMat) finds the crystal itself ready to distort, as DFT does, so DFT started from the undistorted crystal. Other minima weren't looked for, and one may be lower."]}, "run_times": {"this_property": ["Choice of a supercell: 1 s on 16 vCPUs (AMD EPYC).", "The learned potential PET-OMat, relaxations of a supercell with an antisite pair (184 atoms, 12 defect positions): 4.0 min on 16 vCPUs (AMD EPYC).", "r²SCAN+rVV10 relaxation in a fixed cell, 13 runs (184 atoms, 3 k-points): from 3.3 min (14 steps) to 8.8 min (19 steps) on 16 vCPUs, summing to 73 min.", "r²SCAN+rVV10 single point, 27 runs: from 27 s (46 atoms, 48 k-points) to 3.7 min (184 atoms, 12 k-points) on 16 vCPUs, summing to 61 min.", "r²SCAN+rVV10 single point (46 atoms, 12 k-points): 20 s on 4 vCPUs (Intel Xeon).", "Together these used 37 vCPU-hours.", "Its runs, timed or not, include those on the perfect crystal."]}}